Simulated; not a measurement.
{"formula": "Cs2CeS2Br2", "space_group": "I4/mmm", "property": "orbital make-up of the electronic states", "method": {"name": "r²SCAN+rVV10, with Löwdin's projections of the states", "program": "our DFT code", "known_error": "In our tests on 61 crystals, our DFT code and VASP agreed within 0.05 eV on a centre and 1 point on a share nine times in ten, but another choice of orbitals often changes a share by 10 to 60% of itself, and typically moves a centre by 0.1 eV, or by 0.3 for an early metal's d and 0.7 for a metal's p."}, "notes": ["Our DFT code projects the states on free atoms' orbitals, made orthogonal by Löwdin's method, and our own script averages over energy, so counts and shares are approximate.", "A shell's centre is the mean energy of the middle 80% of its filled states, over all its element's atoms, and its marks are the means around their 10% and 90% points. Its count includes its share of the bonds, so a formally empty shell has one too.", "Energies are from the valence-band top, and states are counted down to −12 eV, or −17 for Cs 5p, Ce 5d, S 3p and Br 4p. A shell may have gaps between its marks, so its centre is a mean and needn't be a level. Weight in a distant band can pull a mark far out, and the centre too.", "The shares of the highest filled and the lowest empty state are means over any states that are degenerate with them. Those within 0.3 eV can differ, since a flatter band nearby can outweigh that state.", "The rest of the states lies in shells that aren't named, such as most elements' outer s, or in no orbital, as between the atoms. Most metals' empty p shells aren't projected on, so their neighbours' counts and shares take in part of that weight.", "The empty d shell of Cs isn't projected on, so the other atoms' shares take in part of that weight.", "The d shell of Ce is wide enough to take in part of the neighbours' states, so its weight in the filled states can be too high.", "These states are calculated without spin–orbit coupling, which would split Br 4p, Ce 4f and Cs 5p.", "The remaining notes are on the crystal's structure and ground state.", "r²SCAN leaves the 4f electron of trivalent Ce at the Fermi level, which can make an insulator a metal. A partly filled 4f shell has several states in r²SCAN, and a calculation can end in one that is up to 0.1 eV per atom above the lowest."], "caution": "The crystal's structure or ground state is in some doubt; see the notes after the results.", "values": {"filled_shells": {"Cs 5p": {"electrons_per_atom": 6.0, "centre_eV": -7.8, "lower_mark_eV": -7.9, "upper_mark_eV": -7.7}, "Ce 5d": {"electrons_per_atom": 2.2, "centre_eV": null, "lower_mark_eV": null, "upper_mark_eV": -1.5}, "Ce 4f": {"electrons_per_atom": 1.0, "centre_eV": -1.36, "lower_mark_eV": -2.4, "upper_mark_eV": -0.9}, "S 3p": {"electrons_per_atom": 4.6, "centre_eV": -1.66, "lower_mark_eV": -2.9, "upper_mark_eV": -0.9}, "Br 4p": {"electrons_per_atom": 5.5, "centre_eV": -2.61, "lower_mark_eV": -3.2, "upper_mark_eV": -2.0}}, "shares_within_0.3_eV_of_the_valence_band_top_percent": {"S 3p": 93, "Ce 4f": 6, "the rest": 1}, "shares_within_0.3_eV_of_the_conduction_band_bottom_percent": {"Ce 4f": 96, "S 3p": 1, "Br 4p": 1, "Ce 5d": 1, "the rest": 1}, "shares_of_the_highest_filled_state_percent": {"S 3p": 99, "the rest": 1}, "shares_of_the_lowest_empty_state_percent": {"Ce 4f": 100}}, "structure": {"cell": {"a": 5.318, "c": 18.07}, "sites": [["Cs", "4e", 0, 0, 0.3627], ["Ce", "2a", 0, 0, 0], ["S", "4c", 0, 0.5, 0], ["Br", "4e", 0, 0, 0.1619]], "relaxed_in": "r²SCAN+rVV10", "starting_structure": "a calculated one from the Alexandria database"}, "ground_state": {"method": "r²SCAN+rVV10", "program": "our DFT code", "energy_above_hull_meV_per_atom": 90, "magnetic_order": "none"}, "notes_on_the_results": {"notes": ["Part of Ce 5d lies far down, among the s bands, which pull its lower mark down to −11.9 eV, and can pull its centre too, which comes out at −3.80 eV, so neither is given as a value.", "The highest energy at which Cs 5p holds most of the states is −7.67 eV, and the next band begins 4.35 eV above that.", "The remaining notes are on the crystal's structure and ground state.", "At its size, the gap in r²SCAN+rVV10 is typically 20 to 40% too narrow, by our tests, and can be under half the real one.", "Its Ce comes out tetravalent, with no moment, which is doubtful in a compound without N, O, F or Cl: in our tests Ce was trivalent in all 30 such compounds that had a gap and a measured structure, though most of their formulas ask for that. So the real crystal, if it exists, may have moments on Ce, and then a narrower gap or none, whatever the method's usual error."]}, "run_times": {"this_property": ["Our DFT code, r²SCAN+rVV10 single point with density of states (7 atoms, 6×6×6 k-mesh, 11×11×11 k-mesh for the density of states): 18 s on 16 vCPUs (Intel Xeon)."]}}